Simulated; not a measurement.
{"formula": "Sr3CrSbO7", "space_group": "I4mm", "property": "band gap and magnetic moments under pressure", "method": {"name": "r²SCAN+U (U = 1 eV on Cr), from cells of slightly less and more volume with the shape and atoms relaxed, at 0 K", "program": "dft", "known_error": "In our tests of r²SCAN on nine mostly stiff crystals without moments, the gap's dE/d ln V was on average 1.0 eV from the measured one and its dE/dP 7 meV per GPa, though a soft crystal's error per GPa can be many times that, and those tests say nothing of a magnet's slopes."}, "notes": ["The slopes leave out spin–orbit coupling, which can change them.", "The remaining notes are on the crystal's structure and ground state.", "In our tests on oxides, the gap in r²SCAN with a U missed measured ones by 0.5 eV on average, and was about as often too wide as too narrow.", "r²SCAN+U can choose the wrong magnetic order, or give one to a crystal that really has none."], "caution": "Some of these results are doubtful; see the notes after them.", "values": {"gap_slope_with_pressure_meV_per_GPa": null, "gap_slope_with_log_volume_eV": null, "least_direct_gap_slope_with_log_volume_eV": null, "log_moment_slope_with_log_volume": 0.18, "hydrostatic_bulk_modulus_GPa": 131}, "structure": {"cell": {"a": 3.942, "c": 20.743}, "sites": [["Sr", "2a", 0, 0, 0], ["Sr", "2a", 0, 0, 0.1628], ["Sr", "2a", 0, 0, 0.3712], ["Cr", "2a", 0, 0, 0.5773], ["Sb", "2a", 0, 0, 0.7765], ["O", "2a", 0, 0, 0.483], ["O", "2a", 0, 0, 0.6845], ["O", "2a", 0, 0, 0.8719], ["O", "4b", 0, 0.5, 0.0828], ["O", "4b", 0, 0.5, 0.2808]], "relaxed_in": "r²SCAN+U (U = 1 eV on Cr)", "starting_structure": "a calculated one, made by putting other elements into a structure from the Materials Project or the Crystallography Open Database and relaxing it with the learned potential PET-OMat"}, "ground_state": {"method": "r²SCAN+U", "program": "dft", "energy_above_hull_meV_per_atom": 22, "band_gap_eV": 0.76, "band_gap_with_spin_orbit_eV": 0.77, "magnetic_order": "antiferromagnetic"}, "notes_on_the_results": {"notes": ["With 2% less and more volume (steps of 0.02 in ln V), and the shape and atoms relaxed, in the same magnetic order, the pressure changes by +2.76 and −2.47 GPa, which is a bulk modulus of 131 GPa. Each 1% of volume changes a by 0.29% and c by 0.43%.", "The r²SCAN+U gap changes by −12 meV when squeezed and by +25 meV when stretched. Those make no single slope. The squeezed side alone gives a dE/d ln V of 0.62 eV and the stretched side 1.26, and neither counts as a result.", "The least direct gap changes by +17 meV when squeezed and by −8 meV when stretched. Those make no single slope. The squeezed side alone gives a dE/d ln V of −0.83 eV and the stretched side −0.39, and neither counts as a result.", "The integral of the spin density's size, which is 0.25 μB per atom, changes by −0.35% when squeezed and by +0.35% when stretched, so d ln m/d ln V is 0.18."]}, "run_times": {"this_property": ["r²SCAN+U relaxation in a fixed cell, 8 runs (24 atoms, 189 k-points, spin-polarised): from 43 s (1 step) to 2.4 min (6 steps) on 16 vCPUs, summing to 12 min.", "r²SCAN+U single point with band energies, 3 runs (24 atoms, 189 k-points, spin-polarised): from 33 s (bands at 29 k-points) to 57 s (bands at 34 k-points) on 16 vCPUs (AMD EPYC), summing to 2.4 min.", "Together these used 3.7 vCPU-hours."]}}